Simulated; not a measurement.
{"material": "amorphous SiO₂/largely crystalline HfO₂ with an oxide layer of Rb", "family": "dipole layers between amorphous silica and largely crystalline hafnia", "design": {"dopant": "Rb", "codopant": null, "share": 50}, "added_cations_1e14_per_cm2": {"Rb": 7.26}, "method": "Learned potentials made this structure. NEP89 quenched the two films, and PET-MAD relaxed them, and then, with every mass set to 25 u, melted the middle of the stack at 5000 K, held it at 3200 K for 4.5 ps, cooled it to 1400 K in 9 ps and then to 100 K, and relaxed it. r²SCAN at 500 eV (PAW, Γ point, dipole correction) then relaxed it for up to 12 steps, towards 0.12 eV/Å. Atoms tagged 0 stayed where the potentials put them, and those tagged 2 moved as one body. The undoped stacks' and crystalline oxides' values were calculated beforehand in the DFT code, with the same PAW files. A threshold shift is the vacuum step of a blank, which is the same stack with a layer of HfO₂, less this stack's.", "check_against_measurements": "This method missed its check: for six elements, differences between mean shifts were 0.32 V off, where 0.25 was allowed and predicting no change gives 0.44. That supports a large change's direction, and not its size. The other quantities are unchecked. No measured shift was compared for Rb.", "limits": "There is no silicon channel, gate metal or fixed charge, and the layer was put at the interface by hand. The potentials have no explicit long-range electrostatics. PET-MAD's energies favour large dipoles more than r²SCAN's do, so it probably exaggerates differences between layers. The slab's free faces can set its gap. The melt's height is fixed by an assumed volume for each oxide, which the added thickness mostly repeats.", "note": "This is one small glass. Its step scatters from glass to glass by 0.6 to 1.2 V, depending on the layer, so only the mean of many is a prediction. A state's shares are as the DFT code divides it among the atoms, and another division would give other shares.", "zero_of_the_shifts": "The blank only adds HfO₂ to HfO₂, which should shift nothing, yet its vacuum step lies 0.26 ± 0.05 V from that of the stack with no layer, for an unknown cause. So the zero of these shifts is unsure by about that much, and those from the blank were mostly more negative than the measured ones.", "threshold_shift_of_all_cells_V": {"mean": -2.166, "standard_error": 0.126, "cells": 112, "mean_from_the_stack_with_no_layer": -1.906}, "r2SCAN": {"vacuum_step_hafnia_less_silica_eV": 0.722, "slab_gap_eV": 3.25, "highest_filled_state_shares": {"Si": 0.03, "O": 0.93, "Hf": 0.02, "Rb": 0.02}, "lowest_empty_state_shares": {"Si": 0.14, "O": 0.63, "Hf": 0.01, "Rb": 0.23}, "threshold_shift_V": -2.416, "largest_force_left_eV_per_angstrom": 0.11, "dopants": {"Rb": {"effective_coordination_number": 5.01, "oxygen_bond_angstrom": 2.898, "share_of_its_oxygens_on_Si": 0.5, "share_of_its_oxygens_on_Hf": 0.56}}, "Si_O_Si_bridges": 46, "oxygens_on_one_Si": 5, "O_O_bonds": 0}, "structure_from_the_learned_potentials": {"cell_angstrom": [10.5, 10.5, 29.0], "elements": "Si O O O O O Si O O O O O Si Si O Si O O O Si O O O Si O Si Si Si O O Si Si O Si Si Si O O O Si Si O Si O O Si O O O O O Si O Si O O O O Si O Si O Si O O O O O O O O O O O O O O O Hf Hf O O O O O Hf Hf Hf Hf O O O O O O O Hf O Hf Hf O Hf O Hf Hf O O O O O Hf O O O O O O Hf O O O Hf O O Hf Hf O Hf O O Hf O Hf Hf O Hf O O O O O O Hf Hf Rb Rb O O O Rb Rb Rb O Rb Rb Rb", "tags": "110111110011111110000100100001110110001000001000001010101010001011100111111222121221212111212211212222212221112112122112121111122212212211122211111111111111", "positions_angstrom": [[9.35, 2.98, 10.987], [2.282, 5.619, 10.356], [5.498, 1.942, 7.571], [4.861, 9.838, 10.987], [7.772, 2.587, 11.024], [5.526, 7.378, 11.445], [2.494, 6.734, 9.216], [3.859, 5.925, 12.452], [8.62, 5.064, 6.472], [3.021, 6.167, 7.778], [3.061, 0.844, 12.168], [7.176, 5.619, 11.201], [4.957, 8.367, 10.335], [6.482, 3.012, 11.99], [5.364, 4.134, 11.606], [10.164, 6.811, 12.645], [9.426, 7.039, 11.17], [2.45, 4.68, 5.568], [6.457, 4.384, 7.8], [3.416, 8.642, 6.032], [3.221, 0.674, 7.211], [8.351, 6.078, 8.89], [1.993, 8.897, 6.828], [6.089, 3.212, 6.749], [9.524, 4.484, 10.473], [8.752, 9.887, 7.093], [2.376, 6.126, 6.263], [6.188, 8.374, 7.583], [5.011, 3.895, 5.745], [3.95, 1.482, 9.685], [5.626, 5.761, 12.013], [4.296, 0.895, 11.217], [9.232, 0.253, 5.794], [8.561, 5.812, 10.469], [2.343, 5.68, 12.017], [0.744, 7.982, 7.355], [3.233, 3.182, 7.564], [9.786, 8.64, 7.266], [1.104, 7.567, 8.899], [7.53, 5.58, 7.587], [8.826, 3.444, 6.373], [0.48, 1.343, 7.411], [0.002, 1.269, 5.852], [3.533, 9.895, 5.002], [1.304, 6.929, 12.393], [3.462, 3.5, 5.965], [7.404, 2.807, 5.901], [4.726, 8.61, 6.966], [8.807, 0.345, 8.413], [3.287, 2.171, 5.058], [9.61, 7.811, 13.75], [3.953, 1.818, 8.113], [10.12, 2.754, 12.368], [2.821, 0.724, 5.605], [1.697, 4.362, 12.766], [9.991, 2.781, 5.445], [5.626, 1.605, 11.896], [9.069, 2.975, 7.915], [6.706, 4.652, 14.52], [6.768, 6.92, 7.165], [9.789, 1.638, 8.472], [0.836, 6.633, 6.425], [0.179, 3.947, 13.342], [7.237, 9.408, 6.919], [3.53, 7.883, 9.745], [10.12, 1.87, 10.021], [9.808, 5.291, 13.085], [3.229, 7.18, 5.351], [1.272, 0.677, 5.091], [6.194, 5.91, 13.541], [7.158, 3.424, 13.404], [6.106, 8.535, 9.184], [0.958, 4.216, 18.73], [7.175, 7.315, 18.814], [8.628, 1.841, 20.341], [10.119, 5.425, 23.949], [2.062, 5.431, 23.988], [7.63, 3.683, 22.18], [2.25, 2.609, 18.587], [0.914, 0.176, 23.569], [7.809, 9.974, 18.09], [10.157, 3.675, 21.991], [2.064, 8.925, 23.988], [4.941, 10.278, 17.41], [4.864, 5.437, 23.93], [1.376, 10.418, 20.132], [3.495, 8.93, 22.454], [9.929, 3.373, 19.837], [0.103, 4.164, 16.672], [3.129, 9.26, 20.333], [4.866, 1.936, 23.932], [2.435, 0.512, 18.474], [10.156, 7.177, 21.992], [4.905, 7.182, 21.971], [1.594, 2.77, 16.717], [9.242, 6.453, 17.744], [8.747, 5.433, 22.476], [3.883, 3.584, 18.267], [8.747, 1.933, 22.476], [0.915, 7.178, 23.57], [7.632, 7.185, 22.18], [6.155, 0.185, 23.563], [4.864, 8.934, 23.928], [9.064, 7.037, 15.657], [0.916, 3.677, 23.57], [2.376, 0.177, 22.17], [4.904, 3.68, 21.975], [9.697, 8.688, 16.576], [7.979, 5.208, 15.377], [3.901, 5.484, 20.309], [6.157, 3.684, 23.563], [5.813, 9.264, 19.791], [6.408, 5.356, 20.268], [7.304, 5.435, 23.993], [3.553, 1.948, 20.323], [2.379, 3.68, 22.173], [10.12, 8.933, 23.948], [6.128, 8.67, 17.543], [5.49, 4.028, 15.297], [2.066, 1.926, 23.988], [7.08, 7.949, 15.968], [6.157, 7.185, 23.56], [6.429, 3.988, 18.24], [9.019, 5.131, 20.282], [5.336, 6.988, 19.954], [7.792, 5.307, 18.692], [4.659, 7.39, 18.107], [3.496, 1.93, 22.456], [7.307, 1.936, 23.998], [7.629, 0.186, 22.182], [5.168, 3.665, 19.755], [7.304, 8.936, 23.994], [3.495, 5.432, 22.456], [4.371, 0.186, 19.328], [2.376, 7.18, 22.169], [8.747, 8.936, 22.474], [8.594, 9.092, 20.413], [9.081, 3.625, 17.953], [0.804, 1.859, 19.956], [4.903, 0.183, 21.975], [10.124, 1.927, 23.944], [10.155, 0.173, 21.989], [9.138, 8.397, 18.475], [7.429, 0.186, 19.945], [1.601, 6.714, 19.469], [6.801, 1.963, 16.614], [5.941, 1.544, 19.544], [0.354, 5.895, 15.824], [0.381, 9.119, 19.135], [1.279, 9.796, 10.951], [5.015, 8.43, 14.059], [7.846, 9.925, 11.117], [0.057, 3.322, 14.788], [3.399, 2.599, 14.313], [3.632, 5.514, 16.443], [0.793, 0.188, 15.983]]}, "structure_after_r2SCAN": {"cell_angstrom": [10.5, 10.5, 29.0], "elements": "Si O O O O O Si O O O O O Si Si O Si O O O Si O O O Si O Si Si Si O O Si Si O Si Si Si O O O Si Si O Si O O Si O O O O O Si O Si O O O O Si O Si O Si O O O O O O O O O O O O O O O Hf Hf O O O O O Hf Hf Hf Hf O O O O O O O Hf O Hf Hf O Hf O Hf Hf O O O O O Hf O O O O O O Hf O O O Hf O O Hf Hf O Hf O O Hf O Hf Hf O Hf O O O O O O Hf Hf Rb Rb O O O Rb Rb Rb O Rb Rb Rb", "tags": "110111110011111110000100100001110110001000001000001010101010001011100111111222121221212111212211212222212221112112122112121111122212212211122211111111111111", "positions_angstrom": [[9.359, 2.966, 10.99], [2.296, 5.593, 10.321], [5.498, 1.942, 7.571], [4.83, 9.849, 11.0], [7.783, 2.562, 11.01], [5.528, 7.39, 11.43], [2.494, 6.74, 9.216], [3.887, 5.895, 12.401], [8.62, 5.064, 6.472], [3.021, 6.167, 7.778], [3.044, 0.912, 12.158], [7.189, 5.652, 11.138], [4.949, 8.388, 10.338], [6.502, 3.013, 11.976], [5.409, 4.139, 11.542], [10.206, 6.796, 12.611], [9.476, 7.017, 11.129], [2.45, 4.68, 5.568], [6.457, 4.384, 7.8], [3.416, 8.642, 6.032], [3.221, 0.674, 7.211], [8.382, 6.08, 8.861], [1.993, 8.897, 6.828], [6.089, 3.212, 6.749], [9.524, 4.459, 10.439], [8.752, 9.887, 7.093], [2.376, 6.126, 6.263], [6.188, 8.374, 7.583], [5.011, 3.895, 5.745], [3.969, 1.487, 9.68], [5.65, 5.764, 11.973], [4.291, 0.914, 11.224], [9.232, 0.253, 5.794], [8.594, 5.807, 10.442], [2.368, 5.647, 11.983], [0.744, 7.982, 7.355], [3.233, 3.182, 7.564], [9.786, 8.64, 7.266], [1.104, 7.568, 8.896], [7.53, 5.58, 7.587], [8.826, 3.444, 6.373], [0.48, 1.343, 7.411], [0.002, 1.269, 5.852], [3.533, 9.895, 5.002], [1.348, 6.904, 12.361], [3.462, 3.5, 5.965], [7.404, 2.807, 5.901], [4.726, 8.61, 6.966], [8.807, 0.345, 8.413], [3.287, 2.171, 5.058], [9.663, 7.852, 13.664], [3.953, 1.818, 8.113], [10.115, 2.742, 12.377], [2.821, 0.724, 5.605], [1.722, 4.327, 12.712], [9.991, 2.781, 5.445], [5.633, 1.61, 11.895], [9.069, 2.975, 7.915], [6.782, 4.708, 14.491], [6.768, 6.92, 7.165], [9.789, 1.638, 8.472], [0.836, 6.633, 6.425], [0.211, 3.94, 13.331], [7.237, 9.408, 6.919], [3.531, 7.886, 9.74], [10.136, 1.868, 10.015], [9.847, 5.279, 13.033], [3.229, 7.18, 5.351], [1.272, 0.677, 5.091], [6.224, 5.927, 13.489], [7.197, 3.456, 13.368], [6.09, 8.56, 9.177], [1.141, 4.366, 18.685], [7.348, 7.468, 18.776], [8.819, 1.986, 20.298], [10.321, 5.574, 23.916], [2.264, 5.58, 23.956], [7.832, 3.832, 22.148], [2.448, 2.773, 18.579], [1.116, 0.325, 23.536], [7.978, 10.119, 18.059], [10.359, 3.824, 21.959], [2.266, 9.074, 23.956], [5.102, 10.419, 17.383], [5.066, 5.586, 23.897], [1.544, 10.571, 20.122], [3.697, 9.079, 22.421], [10.116, 3.516, 19.814], [0.281, 4.263, 16.652], [3.291, 9.41, 20.296], [5.068, 2.085, 23.899], [2.627, 0.68, 18.476], [10.358, 7.326, 21.96], [5.107, 7.331, 21.939], [1.789, 2.885, 16.691], [9.393, 6.602, 17.678], [8.949, 5.582, 22.444], [4.069, 3.752, 18.246], [8.949, 2.082, 22.443], [1.117, 7.327, 23.538], [7.834, 7.334, 22.148], [6.357, 0.334, 23.531], [5.066, 9.083, 23.895], [9.169, 7.142, 15.637], [1.118, 3.826, 23.538], [2.578, 0.326, 22.138], [5.106, 3.829, 21.943], [9.822, 8.816, 16.485], [8.059, 5.316, 15.286], [4.078, 5.642, 20.272], [6.359, 3.833, 23.531], [5.984, 9.407, 19.761], [6.591, 5.506, 20.241], [7.506, 5.584, 23.96], [3.755, 2.119, 20.287], [2.581, 3.829, 22.141], [10.322, 9.082, 23.915], [6.294, 8.82, 17.52], [5.587, 4.082, 15.296], [2.268, 2.075, 23.955], [7.195, 8.068, 15.915], [6.359, 7.334, 23.528], [6.632, 4.106, 18.23], [9.215, 5.28, 20.245], [5.506, 7.132, 19.924], [7.964, 5.455, 18.68], [4.825, 7.539, 18.068], [3.698, 2.078, 22.424], [7.509, 2.085, 23.966], [7.831, 0.335, 22.149], [5.358, 3.803, 19.735], [7.506, 9.085, 23.961], [3.697, 5.581, 22.423], [4.552, 0.334, 19.313], [2.578, 7.329, 22.136], [8.949, 9.084, 22.442], [8.799, 9.238, 20.364], [9.265, 3.768, 17.926], [1.006, 2.019, 19.948], [5.105, 0.332, 21.942], [10.326, 2.076, 23.912], [10.357, 0.322, 21.956], [9.309, 8.564, 18.421], [7.616, 0.333, 19.936], [1.735, 6.867, 19.5], [7.07, 2.092, 16.632], [6.13, 1.675, 19.513], [0.461, 5.968, 15.716], [0.564, 9.323, 19.024], [1.216, 9.758, 11.226], [5.078, 8.346, 14.13], [7.832, 9.885, 11.346], [0.139, 3.356, 14.792], [3.482, 2.671, 14.368], [3.79, 5.645, 16.451], [1.237, 0.099, 16.195]]}, "run_times": ["melt and quench of 2 cells with the learned potential PET-MAD, 64 runs (156 atoms): 2,021 to 5,232 s each on 4 vCPUs (AMD EPYC, Intel Xeon).", "r²SCAN relaxation, 121 runs (156 atoms): 140 to 1,164 s each on 16 vCPUs (AMD EPYC, Intel Xeon).", "HSE06 single point, 4 runs (156 atoms): 389 to 1,005 s each on 16 vCPUs (AMD EPYC, Intel Xeon)."]}